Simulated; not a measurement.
{"formula": "Ba3Ge4P6", "space_group": "P2_1/m", "property": "electronic permittivity and Born charges", "method": {"name": "HSE06 perturbation theory, with the ions held, on the structure from r²SCAN+rVV10", "program": "dft", "known_error": "In our tests of HSE06 on 19 crystals without moments, the electronic permittivity was typically 2% from the measured one, and at worst 35% too low."}, "caution": "Some of these results are doubtful; see the notes after them.", "values": {"electronic_permittivity": null, "refractive_index": null, "principal_refractive_indices": null, "birefringence": null, "reflectance_below_the_gap": null, "electronic_polarisability_Å3_per_formula_unit": null, "electronic_permittivity_tensor": null, "born_charges_e": null}, "structure": {"cell": {"a": 7.689, "b": 7.358, "c": 11.734, "beta": 99.46}, "sites": [["Ba", "2e", 0.0029, 0.25, 0.0135], ["Ba", "2e", 0.4131, 0.25, 0.6491], ["Ba", "2e", 0.9072, 0.25, 0.6364], ["Ge", "2e", 0.3203, 0.25, 0.301], ["Ge", "2e", 0.8303, 0.25, 0.3018], ["Ge", "4f", 0.4763, 0.5745, 0.9063], ["P", "2e", 0.1068, 0.25, 0.4228], ["P", "2e", 0.6035, 0.25, 0.4187], ["P", "4f", 0.197, 0.007, 0.816], ["P", "4f", 0.2888, 0.5067, 0.1832]], "relaxed_in": "r²SCAN+rVV10", "starting_structure": "a guess, made by putting other elements into another crystal's structure, and relaxing or resizing it with learned potentials"}, "ground_state": {"method": "r²SCAN+rVV10", "program": "dft", "energy_above_hull_meV_per_atom": 13, "magnetic_order": "none"}, "notes_on_the_results": {"notes": ["Those differ slightly, which adds to the error of any difference between the runs, and can by itself fail a check.", "The numbers that follow are only as calculated, and are too unsure to count as results. The response to a field didn't converge with the k-points of our usual mesh, and no finer one was run.", "Electronic permittivity ε∞, with the ions held: 8.23 along b, and from 8.37 to 9.12 in the plane of a and c, with a mean of 8.57. Well below the gap and above the vibrations, the mean gives a refractive index of 2.928, and the birefringence is 0.151.", "Born charges in e, as means over directions, with their range over an element's sites: Ba +2.78 to +3.20, Ge +1.06 to +2.16, P −2.76 to −2.50.", "Where the gap without exact exchange is narrow or closed, as it is here, HSE06's electronic permittivity can be far off.", "The structure's stability wasn't tested in HSE06. In r²SCAN+rVV10 a vibration at Γ is imaginary, at 38i cm⁻¹.", "The remaining notes are on the crystal's structure and ground state.", "At its size, the gap in r²SCAN+rVV10 is typically 20 to 40% too narrow, by our tests, and can be under half the real one."]}, "run_times": {"this_property": ["HSE06 single point (26 atoms, 12 k-points): 42 s on 16 vCPUs (Intel Xeon).", "HSE06 DFPT permittivity and Born charges with their ground state (26 atoms, 12 k-points): 18 min on 32 vCPUs (AMD EPYC).", "r²SCAN DFPT permittivity and Born charges with their ground state (26 atoms, 12 k-points): 87 s on 16 vCPUs (AMD EPYC).", "r²SCAN DFPT permittivity and Born charges with their ground state (26 atoms, 60 k-points, 224-point k-mesh for the density and further k-points of its own for the field's response): 5.5 min on 16 vCPUs (AMD EPYC).", "Together these used 11 vCPU-hours."]}}